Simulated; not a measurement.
{"property": "how strain changes a point defect's energies", "host": "fluorite-type NiSi2", "formula": "NiSi2", "defect": "Rh on a site of Ni", "symbol": "Rh_Ni", "method": "Plane-wave PAW DFT, in a supercell of 96 sites with 6×6×6 k-points, Methfessel–Paxton smearing of 0.2 eV and the defect's own symmetry, at 0 K and without vibrations, dispersion or spin–orbit coupling. It started on that site and was rattled and relaxed, and no other site was searched. PBEsol relaxed the atoms to 0.005 eV/Å without strain, and to 0.01 at each strain of the series. r²SCAN and RPBE each moved the atoms again, without strain. Each method has its own lattice and elastic constants, and its cutoff's middle is 390 eV in PBEsol, 570 eV in r²SCAN and 390 eV in RPBE. Each relaxed cell was searched for lower electronic states of that symmetry. A strained one starts from the unstrained structure and magnetic order, so another form may come lower under strain. Dipoles come from the stress less the perfect supercell's, averaged over the defect's own symmetry.", "known_error": "On about 4×4×4 k-points the main method (PBEsol, or RPBE in Fe, Co and Ni) missed 63 measured volumes of solutes and vacancies in elemental metals by just over 25% of their mean size on average, with every clear sign right, which narrowly fails a mark that was set beforehand. It was worst in iron and for both vacancies that were checked, whose contractions came out about twice the measured ones. No compound was checked. The series' departures from straight lines depend on the k-mesh, and are unsure.", "definitions": "Strain and stress are positive in tension. The conventional cell's a lies along x and its b in the plane of x and y, and tensors are listed as xx, yy, zz, yz, xz and xy. The elastic dipole is minus the formation energy's slope in the strain, with the atoms' chemical potentials fixed. The relaxation volume is that energy's slope in the pressure, where 1 Å³ is 6.24 meV/GPa. It's the crystal's change of volume at a fixed number of sites. An atom's listed neighbours are only its nearest, and may leave out bonds that are over about a tenth longer. Under biaxial strain the crystal is a film on the named plane with a free face, and under uniaxial stress a bar along the named direction with free sides, both by linear elasticity.", "notes": [], "host_crystal": {"space_group": "Fm-3m", "a_b_c_Å": {"PBEsol": [5.39, 5.39, 5.39], "r²SCAN": [5.386, 5.386, 5.386], "RPBE": [5.479, 5.479, 5.479]}, "volume_per_atom_Å3": {"PBEsol": 13.05, "r²SCAN": 13.02, "RPBE": 13.7}, "bulk_modulus_GPa": {"PBEsol": 160, "r²SCAN": 162, "RPBE": 138}, "elastic_constants_in_PBEsol_GPa": {"C11": 198, "C12": 141, "C44": 81}}, "structure_in_PBEsol": {"point_group_within_0.04_Å": "m-3m", "in_words": "One Rh has 8 Si at 2.41 Å, and lies on a site of Ni, which in the perfect crystal has 8 neighbours at a mean 2.33 Å.", "nearest_atoms_Å": ["Rh 0.00 0.00 0.00", "Si 1.39 1.39 1.39", "Si -1.39 1.39 -1.39", "Si -1.39 -1.39 1.39", "Si -1.39 -1.39 -1.39", "Si 1.39 1.39 -1.39", "Si 1.39 -1.39 1.39", "Si 1.39 -1.39 -1.39", "Si -1.39 1.39 1.39"]}, "Bader_charges_and_volumes_in_PBEsol": "Rh -1.55 e and 18.9 Å³; the perfect host's Ni -0.98 e and 13.4 Å³; the perfect host's Si +0.49 e and 12.9 Å³", "elastic_dipole_eV": {"PBEsol": [4.7, 4.7, 4.7, 0.0, 0.0, 0.0], "r²SCAN": [5.1, 5.1, 5.1, 0.0, 0.0, 0.0], "RPBE": [4.0, 4.0, 4.0, 0.0, 0.0, 0.0]}, "relaxation_volume_Å3": {"PBEsol": 4.7, "r²SCAN": 5.1, "RPBE": 4.7}, "slopes_of_the_formation_energy": {"meV_per_%_of_biaxial_strain": {"(0 0 1)": {"PBEsol": -27, "r²SCAN": -31, "RPBE": -23}}, "meV_per_%_of_strain_under_uniaxial_stress": {"[1 0 0]": {"PBEsol": -8, "r²SCAN": -9, "RPBE": -7}}}, "agreement_of_the_methods": "Each of the defect's volumes and slopes has 3 methods. Of the 3 that aren't close to zero, they agree on every sign, and their range is a median 25% of the largest size.", "series_in_PBEsol": {"hydrostatic_pressure": {"volume_change_%": [-1.5, 0.0, 1.5], "pressure_GPa": [2.49, 0.0, -2.32], "defect": {"change_in_formation_energy_meV": [74, 0, -68], "mean_distance_from_Rh_to_its_8_nearest_Si_Å": [2.399, 2.41, 2.422]}}, "biaxial_strain_on_(0 0 1)": {"strain_%": [-2.0, -1.0, 0.0, 1.0, 2.0], "stress_GPa": [-3.0, -1.44, 0.0, 1.37, 2.76], "volume_change_per_unit_strain": 0.57, "defect": {"change_in_formation_energy_meV": [56, 28, 0, -25, -51], "mean_distance_from_Rh_to_its_8_nearest_Si_Å": [2.401, 2.406, 2.41, 2.414, 2.419]}}, "uniaxial_stress_along_[1 0 0]": {"strain_%": [-1.0, 0.0, 1.0], "stress_GPa": [-0.8, 0.0, 0.81], "volume_change_per_unit_strain": 0.17, "defect": {"change_in_formation_energy_meV": [9, 0, -7], "mean_distance_from_Rh_to_its_8_nearest_Si_Å": [2.409, 2.41, 2.411]}}}, "run_times": ["PBEsol relaxation, in the DFT code (96 atoms): 24 s on 16 vCPUs (AMD EPYC).", "PBEsol relaxation and search for lower states of the perfect supercell, in the DFT code (96 atoms): 55 s on 16 vCPUs (AMD EPYC).", "PBEsol relaxation and search for lower states, in the DFT code (96 atoms): 90 s on 16 vCPUs (AMD EPYC).", "PBEsol relaxations and searches for lower states under strain of the perfect supercell, in the DFT code, 3 runs (96 atoms): 97 to 246 s each on 16 vCPUs (AMD EPYC).", "PBEsol relaxations and searches for lower states under strain, in the DFT code, 3 runs (96 atoms): 420 to 572 s each on 16 vCPUs (AMD EPYC, Intel Xeon).", "r²SCAN relaxation and search for lower states of the perfect supercell, in the DFT code (96 atoms): 91 s on 16 vCPUs (AMD EPYC).", "r²SCAN relaxation and search for lower states, in the DFT code (96 atoms): 501 s on 16 vCPUs (Intel Xeon).", "RPBE relaxation and search for lower states of the perfect supercell, in the DFT code (96 atoms): 55 s on 16 vCPUs (AMD EPYC).", "RPBE relaxation and search for lower states, in the DFT code (96 atoms): 225 s on 16 vCPUs (Intel Xeon)."]}